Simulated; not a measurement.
{"formula": "C6H8CdClO3P", "space_group": "C2/c", "property": "spin–orbit splittings at the band edges", "method": {"name": "r²SCAN with spin–orbit coupling", "program": "dft", "known_error": "In our tests on 11 semiconductors with no atom heavier than tellurium, r²SCAN's split-off energies were typically 5% under the measured ones (in Carrier and Wei, arXiv:cond-mat/0403409), while its gaps are usually too narrow, and its spin splittings have had only one test against measurement (Sakano et al., arXiv:1205.3005)."}, "notes": ["The bands, and so the gap, were made self-consistent with spin–orbit coupling, with no atom moved.", "The crystal has an inversion, which with time reversal keeps every level twofold, so no band's spins are split.", "Coordinates of k are in the reciprocal axes of the conventional cell.", "The remaining notes are on the crystal's structure and ground state.", "The gap in r²SCAN+rVV10 is typically 20 to 30% too narrow, by our tests."], "values": {"r²SCAN_gap_without_the_coupling_eV": 3.98, "r²SCAN_gap_with_the_coupling_eV": 3.98, "valence_top_at": "zone-boundary point k = (0.5, 0.5, −0.5)", "conduction_bottom_at": "near k = (0.67, 0, −0.17)", "valence_spin_splitting_meV": 0, "valence_spin_splitting_coefficient_α_eV_Å": 0, "conduction_spin_splitting_meV": 0, "conduction_spin_splitting_coefficient_α_eV_Å": 0}, "structure": {"cell": {"a": 24.742, "b": 5.821, "c": 13.741, "beta": 120.34}, "sites": [["Cd", "4a", 0, 0, 0], ["Cd", "4e", 0, 0.2323, 0.25], ["H", "8f", 0.058, 0.4333, 0.998], ["H", "8f", 0.061, 0.3933, 0.1125], ["H", "8f", 0.076, 0.2447, 0.8644], ["H", "8f", 0.1644, 0.0693, 0.2491], ["H", "8f", 0.1606, 0.212, 0.0665], ["H", "8f", 0.1705, 0.3935, 0.3804], ["H", "8f", 0.2146, 0.1193, 0.5413], ["H", "8f", 0.2204, 0.4446, 0.6711], ["C", "8f", 0.1605, 0.2672, 0.8102], ["C", "8f", 0.1911, 0.0804, 0.7956], ["C", "8f", 0.1945, 0.4622, 0.8689], ["C", "8f", 0.2108, 0.2183, 0.1005], ["C", "8f", 0.2413, 0.0311, 0.0867], ["C", "8f", 0.2444, 0.4113, 0.1598], ["P", "8f", 0.0793, 0.2606, 0.7653], ["O", "8f", 0.0481, 0.0447, 0.6959], ["O", "8f", 0.0488, 0.4864, 0.708], ["O", "8f", 0.0621, 0.312, 0.0501], ["Cl", "8f", 0.0825, 0.2163, 0.4635]], "relaxed_in": "r²SCAN+rVV10", "starting_structure": "a measured one from the Crystallography Open Database"}, "ground_state": {"method": "r²SCAN+rVV10", "program": "dft", "energy_above_hull_meV_per_atom": 132, "magnetic_order": "none"}, "notes_on_the_results": {"notes": ["Without the coupling, neither edge is a threefold level that lies clear of the other bands, so no split-off energy is given."]}, "run_times": {"this_property": ["r²SCAN single point, 2 runs (80 atoms): 10 s (16 k-points) and 22 s (60 k-points) on 16 vCPUs (AMD EPYC).", "r²SCAN single point with band energies, 3 runs (80 atoms, 16 k-points): from 26 s (bands at 22 k-points) to 45 s (bands at 60 k-points) on 16 vCPUs (AMD EPYC), summing to 1.7 min.", "r²SCAN+SOC single point with band energies (80 atoms, 16 k-points, with a search for the band edges over many further k-points): 52 s on 16 vCPUs (Intel Xeon).", "Together these used 50 vCPU-minutes."]}}